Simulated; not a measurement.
{"series": "Capture at the (+1/0) level of S_C in 4H-SiC, alone and with a neighbouring defect", "what_changes": "the neighbour", "about": "These values are gathered from the members' own records, and the series may have further members that aren't given here. A pair of members is compared in the methods that have both. The methods disagree on it if two put it in opposite orders, each by more than any stated margin, and it's otherwise too close to tell if one is within that margin. Signs are counted likewise. A percentage is null where the mean size is within the margin. Agreement between methods doesn't show that they're right.", "quantities": [{"quantity": "the level above the valence band, in eV", "methods_and_checks": ["DFT, in supercells of 120 to 224 sites, with the screened hybrid HSE06, r²SCAN with 1/ε∞ of exact exchange (DD-r²SCAN), the middle-range hybrid HISS and plain r²SCAN. Each has its own band edges and its own curves, along the line between the two charges' minima. A small v is a vacancy. HSE06's levels passed their lab check, missing 55 measured ones, mostly in Si, Ge and GaN, by 0.13 eV on average (10% of the gap), while HISS's and r²SCAN's failed it. HSE06's differences within a host missed by 0.14 eV, nearly their own mean size, its only three in oxides were about 0.4 eV too shallow, and no gate oxide or silicon nitride was checked."], "members": [{"member": "S_C", "note": "It lies on the hexagonal site of C.", "HSE06": 2.77, "DD-r²SCAN": 2.96, "HISS": 3.18, "r²SCAN": 2.36}, {"member": "S_C–v_C", "note": "It lies on the hexagonal site of C and the hexagonal site of C.", "HSE06": 1.66, "DD-r²SCAN": 1.81, "HISS": 1.98, "r²SCAN": 1.29}, {"member": "S_C–v_Si", "note": "It lies on the hexagonal site of Si and the quasi-cubic site of C. Its own record has further notes.", "HSE06": 1.33, "DD-r²SCAN": 1.54, "HISS": 1.77, "r²SCAN": 0.93}, {"member": "B_C–S_C", "note": "It lies on the hexagonal site of C and the quasi-cubic site of C. Its own record has further notes.", "HSE06": 2.91, "DD-r²SCAN": 3.01, "HISS": 3.33, "r²SCAN": 2.41}, {"member": "B_Si–S_C", "note": "It lies on the hexagonal site of C and the hexagonal site of Si. Its own record has further notes.", "HSE06": 3.05, "DD-r²SCAN": 3.17, "HISS": 3.49, "r²SCAN": 2.55}, {"member": "C_Si–S_C", "note": "It lies on the hexagonal site of C and the quasi-cubic site of Si.", "HSE06": 2.35, "DD-r²SCAN": 2.57, "HISS": 2.78, "r²SCAN": 1.99}, {"member": "S_C–C_i", "note": "It lies on the quasi-cubic site of C. Its own record has further notes. At the charge +1 the two parts aren't bonded to each other, but lie on opposite sides of one Si. At the charge 0 the two parts aren't bonded to each other, but lie on opposite sides of one Si.", "DD-r²SCAN": 2.11, "HISS": 2.31, "r²SCAN": 1.55}, {"member": "N_C–S_C", "note": "It lies on the hexagonal site of C and the quasi-cubic site of C. Its own record has further notes.", "HSE06": 3.08, "DD-r²SCAN": 3.18, "HISS": 3.51, "r²SCAN": 2.58}, {"member": "S_C–F_i", "note": "It lies on the hexagonal site of C.", "HSE06": 2.89, "DD-r²SCAN": 2.99, "HISS": 3.33, "r²SCAN": 2.39}, {"member": "Mg_Si–S_C", "note": "It lies on the quasi-cubic site of C and the quasi-cubic site of Si.", "HSE06": 0.39, "DD-r²SCAN": 0.54, "HISS": 0.63, "r²SCAN": 0.16}, {"member": "S_C–Si_C", "note": "It lies on the hexagonal site of C and the quasi-cubic site of C. Its own record has further notes.", "HSE06": 2.76, "DD-r²SCAN": 2.95, "HISS": 3.17, "r²SCAN": 2.35}, {"member": "P_C–S_C", "note": "It lies on the hexagonal site of C and the quasi-cubic site of C. Its own record has further notes.", "HSE06": 3.08, "DD-r²SCAN": 3.21, "HISS": 3.55, "r²SCAN": 2.58}, {"member": "S_C–S_C", "note": "It lies on the hexagonal site of C and the quasi-cubic site of C.", "HSE06": 2.73, "DD-r²SCAN": 2.91, "HISS": 3.14, "r²SCAN": 2.31}, {"member": "S_C–Ti_Si", "note": "It lies on the quasi-cubic site of C and the quasi-cubic site of Si.", "HSE06": 2.69, "DD-r²SCAN": 2.81, "HISS": 3.03}, {"member": "S_C–V_Si", "note": "It lies on the quasi-cubic site of C and the quasi-cubic site of Si.", "HSE06": 2.8, "DD-r²SCAN": 2.94, "HISS": 3.06}, {"member": "Ga_Si–S_C", "note": "It lies on the hexagonal site of C and the hexagonal site of Si. Its own record has further notes.", "HSE06": 2.96, "DD-r²SCAN": 3.07, "HISS": 3.39}, {"member": "Ge_Si–S_C", "note": "It lies on the hexagonal site of C and the hexagonal site of Si. Its own record has further notes.", "HSE06": 2.77, "DD-r²SCAN": 2.95, "HISS": 3.18, "r²SCAN": 2.36}]}, {"quantity": "the mean of the two charges' relaxation energies, in eV", "methods_and_checks": ["DFT, in supercells of 120 to 224 sites, with the screened hybrid HSE06, r²SCAN with 1/ε∞ of exact exchange (DD-r²SCAN), the middle-range hybrid HISS and plain r²SCAN. Each has its own band edges and its own curves, along the line between the two charges' minima. A small v is a vacancy. These missed their lab check: 20 in HSE06, mostly in GaN, were too large by 0.17 eV on average (53% of their mean), as an offset and not a factor, though changes within a host were good to 28%."], "members": [{"member": "S_C", "note": "It lies on the hexagonal site of C.", "HSE06": 0.45, "DD-r²SCAN": 0.51, "HISS": 0.57}, {"member": "S_C–v_C", "note": "It lies on the hexagonal site of C and the hexagonal site of C.", "HSE06": 0.53, "DD-r²SCAN": 0.57, "HISS": 0.61, "r²SCAN": 0.51}, {"member": "S_C–v_Si", "note": "It lies on the hexagonal site of Si and the quasi-cubic site of C. Its own record has further notes."}, {"member": "B_C–S_C", "note": "It lies on the hexagonal site of C and the quasi-cubic site of C. Its own record has further notes. HSE06's, DD-r²SCAN's, HISS's and r²SCAN's rest on an extended curve.", "HSE06": 0.42, "HISS": 0.65, "r²SCAN": 0.44}, {"member": "B_Si–S_C", "note": "It lies on the hexagonal site of C and the hexagonal site of Si. Its own record has further notes. HSE06's, DD-r²SCAN's, HISS's and r²SCAN's rest on an extended curve.", "HSE06": 0.33, "HISS": 0.51, "r²SCAN": 0.36}, {"member": "C_Si–S_C", "note": "It lies on the hexagonal site of C and the quasi-cubic site of Si.", "HSE06": 0.63, "HISS": 0.75}, {"member": "S_C–C_i", "note": "It lies on the quasi-cubic site of C. Its own record has further notes. At the charge +1 the two parts aren't bonded to each other, but lie on opposite sides of one Si. At the charge 0 the two parts aren't bonded to each other, but lie on opposite sides of one Si.", "HSE06": 0.43, "DD-r²SCAN": 0.46}, {"member": "N_C–S_C", "note": "It lies on the hexagonal site of C and the quasi-cubic site of C. Its own record has further notes. HSE06's, DD-r²SCAN's, HISS's and r²SCAN's rest on an extended curve.", "DD-r²SCAN": 0.6, "HISS": 0.66}, {"member": "S_C–F_i", "note": "It lies on the hexagonal site of C. HSE06's, DD-r²SCAN's, HISS's and r²SCAN's rest on an extended curve.", "HSE06": 0.38, "DD-r²SCAN": 0.53}, {"member": "Mg_Si–S_C", "note": "It lies on the quasi-cubic site of C and the quasi-cubic site of Si.", "HSE06": 0.34, "DD-r²SCAN": 0.37, "HISS": 0.46, "r²SCAN": 0.2}, {"member": "S_C–Si_C", "note": "It lies on the hexagonal site of C and the quasi-cubic site of C. Its own record has further notes.", "HSE06": 0.44, "DD-r²SCAN": 0.49, "HISS": 0.55, "r²SCAN": 0.38}, {"member": "P_C–S_C", "note": "It lies on the hexagonal site of C and the quasi-cubic site of C. Its own record has further notes. HSE06's, DD-r²SCAN's, HISS's and r²SCAN's rest on an extended curve.", "HSE06": 0.3, "DD-r²SCAN": 0.48, "HISS": 0.45, "r²SCAN": 0.34}, {"member": "S_C–S_C", "note": "It lies on the hexagonal site of C and the quasi-cubic site of C.", "HSE06": 0.44, "DD-r²SCAN": 0.49, "HISS": 0.55, "r²SCAN": 0.39}, {"member": "S_C–Ti_Si", "note": "It lies on the quasi-cubic site of C and the quasi-cubic site of Si.", "HSE06": 0.34, "DD-r²SCAN": 0.34, "HISS": 0.38, "r²SCAN": 0.29}, {"member": "S_C–V_Si", "note": "It lies on the quasi-cubic site of C and the quasi-cubic site of Si.", "HSE06": 0.31, "DD-r²SCAN": 0.33, "HISS": 0.39, "r²SCAN": 0.22}, {"member": "Ga_Si–S_C", "note": "It lies on the hexagonal site of C and the hexagonal site of Si. Its own record has further notes. HSE06's, DD-r²SCAN's, HISS's and r²SCAN's rest on an extended curve.", "DD-r²SCAN": 0.54, "HISS": 0.61, "r²SCAN": 0.44}, {"member": "Ge_Si–S_C", "note": "It lies on the hexagonal site of C and the hexagonal site of Si. Its own record has further notes.", "HSE06": 0.45, "DD-r²SCAN": 0.51, "HISS": 0.57}]}, {"quantity": "the classical barrier to capturing an electron, in eV, where the level is in the gap and the curves give one under 2.5", "methods_and_checks": ["DFT, in supercells of 120 to 224 sites, with the screened hybrid HSE06, r²SCAN with 1/ε∞ of exact exchange (DD-r²SCAN), the middle-range hybrid HISS and plain r²SCAN. Each has its own band edges and its own curves, along the line between the two charges' minima. A small v is a vacancy. These missed their lab check: half of 16 in HSE06 were 0.12 to 2.3 eV where the measured activation energy is under 0.09, so a high one doesn't show that the real capture is slow."], "members": [{"member": "S_C", "note": "It lies on the hexagonal site of C. HSE06's, DD-r²SCAN's and HISS's rest on an extended curve.", "HSE06": 0.0, "DD-r²SCAN": 0.02, "HISS": 0.0, "r²SCAN": 0.0}, {"member": "S_C–v_C", "note": "It lies on the hexagonal site of C and the hexagonal site of C."}, {"member": "S_C–v_Si", "note": "It lies on the hexagonal site of Si and the quasi-cubic site of C. Its own record has further notes."}, {"member": "B_C–S_C", "note": "It lies on the hexagonal site of C and the quasi-cubic site of C. Its own record has further notes. HSE06's, DD-r²SCAN's, HISS's and r²SCAN's rest on an extended curve.", "HSE06": 0.0, "DD-r²SCAN": 0.0, "HISS": 0.02, "r²SCAN": 0.01}, {"member": "B_Si–S_C", "note": "It lies on the hexagonal site of C and the hexagonal site of Si. Its own record has further notes. HSE06's, DD-r²SCAN's, HISS's and r²SCAN's rest on an extended curve.", "HSE06": 0.02, "DD-r²SCAN": 0.0, "HISS": 0.01, "r²SCAN": 0.04}, {"member": "C_Si–S_C", "note": "It lies on the hexagonal site of C and the quasi-cubic site of Si.", "HSE06": 0.08, "HISS": 0.07, "r²SCAN": 0.03}, {"member": "S_C–C_i", "note": "It lies on the quasi-cubic site of C. Its own record has further notes. At the charge +1 the two parts aren't bonded to each other, but lie on opposite sides of one Si. At the charge 0 the two parts aren't bonded to each other, but lie on opposite sides of one Si."}, {"member": "N_C–S_C", "note": "It lies on the hexagonal site of C and the quasi-cubic site of C. Its own record has further notes. HSE06's, DD-r²SCAN's, HISS's and r²SCAN's rest on an extended curve.", "HSE06": 0.08, "DD-r²SCAN": 0.01, "HISS": 0.07, "r²SCAN": 0.09}, {"member": "S_C–F_i", "note": "It lies on the hexagonal site of C. HSE06's, DD-r²SCAN's, HISS's and r²SCAN's rest on an extended curve.", "HSE06": 0.0, "DD-r²SCAN": 0.01, "HISS": 0.01, "r²SCAN": 0.0}, {"member": "Mg_Si–S_C", "note": "It lies on the quasi-cubic site of C and the quasi-cubic site of Si. HSE06's is over 2.5."}, {"member": "S_C–Si_C", "note": "It lies on the hexagonal site of C and the quasi-cubic site of C. Its own record has further notes. HSE06's, DD-r²SCAN's and HISS's rest on an extended curve.", "HSE06": 0.0, "DD-r²SCAN": 0.03, "HISS": 0.01, "r²SCAN": 0.0}, {"member": "P_C–S_C", "note": "It lies on the hexagonal site of C and the quasi-cubic site of C. Its own record has further notes. HSE06's, DD-r²SCAN's, HISS's and r²SCAN's rest on an extended curve.", "HSE06": 0.03, "DD-r²SCAN": 0.01, "HISS": 0.04, "r²SCAN": 0.05}, {"member": "S_C–S_C", "note": "It lies on the hexagonal site of C and the quasi-cubic site of C. HSE06's, DD-r²SCAN's and HISS's rest on an extended curve.", "HSE06": 0.01, "DD-r²SCAN": 0.04, "HISS": 0.01, "r²SCAN": 0.0}, {"member": "S_C–Ti_Si", "note": "It lies on the quasi-cubic site of C and the quasi-cubic site of Si. HSE06's and r²SCAN's rest on an extended curve.", "HSE06": 0.01, "HISS": 0.05, "r²SCAN": 0.01}, {"member": "S_C–V_Si", "note": "It lies on the quasi-cubic site of C and the quasi-cubic site of Si. HSE06's, DD-r²SCAN's, HISS's and r²SCAN's rest on an extended curve.", "HSE06": 0.0, "DD-r²SCAN": 0.05, "HISS": 0.05, "r²SCAN": 0.0}, {"member": "Ga_Si–S_C", "note": "It lies on the hexagonal site of C and the hexagonal site of Si. Its own record has further notes. HSE06's, DD-r²SCAN's, HISS's and r²SCAN's rest on an extended curve.", "HSE06": 0.01, "DD-r²SCAN": 0.0, "HISS": 0.02, "r²SCAN": 0.03}, {"member": "Ge_Si–S_C", "note": "It lies on the hexagonal site of C and the hexagonal site of Si. Its own record has further notes. HSE06's, DD-r²SCAN's and HISS's rest on an extended curve.", "HSE06": 0.0, "DD-r²SCAN": 0.03, "HISS": 0.0, "r²SCAN": 0.0}]}, {"quantity": "the classical barrier to capturing a hole, in eV, where the level is in the gap and the curves give one under 2.5", "methods_and_checks": ["DFT, in supercells of 120 to 224 sites, with the screened hybrid HSE06, r²SCAN with 1/ε∞ of exact exchange (DD-r²SCAN), the middle-range hybrid HISS and plain r²SCAN. Each has its own band edges and its own curves, along the line between the two charges' minima. A small v is a vacancy. These missed their lab check: half of 16 in HSE06 were 0.12 to 2.3 eV where the measured activation energy is under 0.09, so a high one doesn't show that the real capture is slow."], "members": [{"member": "S_C", "note": "It lies on the hexagonal site of C."}, {"member": "S_C–v_C", "note": "It lies on the hexagonal site of C and the hexagonal site of C."}, {"member": "S_C–v_Si", "note": "It lies on the hexagonal site of Si and the quasi-cubic site of C. Its own record has further notes."}, {"member": "B_C–S_C", "note": "It lies on the hexagonal site of C and the quasi-cubic site of C. Its own record has further notes."}, {"member": "B_Si–S_C", "note": "It lies on the hexagonal site of C and the hexagonal site of Si. Its own record has further notes. HSE06's rests on an extended curve."}, {"member": "C_Si–S_C", "note": "It lies on the hexagonal site of C and the quasi-cubic site of Si. DD-r²SCAN's and r²SCAN's rest on an extended curve."}, {"member": "S_C–C_i", "note": "It lies on the quasi-cubic site of C. Its own record has further notes. At the charge +1 the two parts aren't bonded to each other, but lie on opposite sides of one Si. At the charge 0 the two parts aren't bonded to each other, but lie on opposite sides of one Si. HSE06's, DD-r²SCAN's, HISS's and r²SCAN's rest on an extended curve."}, {"member": "N_C–S_C", "note": "It lies on the hexagonal site of C and the quasi-cubic site of C. Its own record has further notes. HSE06's and DD-r²SCAN's rest on an extended curve."}, {"member": "S_C–F_i", "note": "It lies on the hexagonal site of C."}, {"member": "Mg_Si–S_C", "note": "It lies on the quasi-cubic site of C and the quasi-cubic site of Si. HSE06's, DD-r²SCAN's and HISS's rest on an extended curve.", "HSE06": 0.01, "DD-r²SCAN": 0.05, "HISS": 0.03, "r²SCAN": 0.0}, {"member": "S_C–Si_C", "note": "It lies on the hexagonal site of C and the quasi-cubic site of C. Its own record has further notes."}, {"member": "P_C–S_C", "note": "It lies on the hexagonal site of C and the quasi-cubic site of C. Its own record has further notes. HSE06's is over 0.6."}, {"member": "S_C–S_C", "note": "It lies on the hexagonal site of C and the quasi-cubic site of C. HSE06's is over 2.5. r²SCAN's rests on an extended curve."}, {"member": "S_C–Ti_Si", "note": "It lies on the quasi-cubic site of C and the quasi-cubic site of Si. HSE06's is over 2.5."}, {"member": "S_C–V_Si", "note": "It lies on the quasi-cubic site of C and the quasi-cubic site of Si. HSE06's is over 2.5."}, {"member": "Ga_Si–S_C", "note": "It lies on the hexagonal site of C and the hexagonal site of Si. Its own record has further notes."}, {"member": "Ge_Si–S_C", "note": "It lies on the hexagonal site of C and the hexagonal site of Si. Its own record has further notes."}]}]}